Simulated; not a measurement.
{"series": "Permittivity and gap: rutile TiO₂ with 2 Sc for Ti and 1 O vacancy in 8 formula units, in the lowest arrangement found, as a (hkl) film at +2% biaxial strain", "what_changes": "the film's plane", "about": "These values are gathered from the members' own records, and the series may have further members that aren't given here. A pair of members is compared in the methods that have both. The methods disagree on it if two put it in opposite orders, each by more than any stated margin, and it's otherwise too close to tell if one is within that margin. Signs are counted likewise. A percentage is null where the mean size is within the margin. Agreement between methods doesn't show that they're right.", "quantities": [{"quantity": "1000 over the static permittivity normal to the film", "methods_and_checks": ["DFT in VASP at 0 K, in small ordered cells, from structures that the learned potential PET-MAD proposed. Each functional has its own relaxations. A ferroelectric cell's permittivity is that of one frozen domain. So a dopant or strain that makes it more polar can lower it here, and yet raise it at room temperature, by bringing the Curie point nearer. No such permittivity has a check against measurements. Of the checks against measurements that bear on such cells, r²SCAN+rVV10 passed 1 and missed 4, as the members' records say. It missed the check of changes with doping and alloying. A doped cell is one arrangement in one shape of cell, either of which can decide the sign of a change. Undoped rutile TiO₂ is much too soft here. Its permittivity in r²SCAN+rVV10 is about 270 along a and 440 along c, against a measured 90 and 167 at room temperature, and 115 and 251 at 4 K (Samara and Peercy). So it probably turns polar too readily with strain or dopants. In PBEsol even the stress-free crystal distorts, by its vibration at (½, ½, ¼), which the real one doesn't."], "members": [{"member": "(001)", "note": "As the cell repeats, its added Sc atoms form endless sheets of sites under 4.7 Å apart. By formal charges, its ions' shifts give a polarisation in µC/cm² of 7.6 in r²SCAN+rVV10, 7.5 in PBEsol and 6.7 in the LDA.", "r²SCAN+rVV10": 26.3, "PBEsol": 25.0, "LDA": 26.5}, {"member": "(110)", "note": "As the cell repeats, its added Sc atoms form endless sheets of sites under 4.7 Å apart. By formal charges, its ions' shifts give a polarisation in µC/cm² of 5.4 in r²SCAN+rVV10, 5.4 in PBEsol and 3.9 in the LDA. Its own record lists a doubt.", "r²SCAN+rVV10": 44.0, "PBEsol": 41.9, "LDA": 39.9}], "agreement": {"margin": 0.5, "all methods": {"on_each_member's_sign": {"agree": 2, "disagree": 0}, "on_each_pair's_order": {"agree": 1, "disagree": 0}}, "PBEsol against r²SCAN+rVV10": {"on_each_member's_sign": {"agree": 2, "disagree": 0}, "on_each_pair's_order": {"agree": 1, "disagree": 0}, "mean_difference": -1.7, "mean_absolute_difference_as_percent_of_the_mean_size": 4.8, "mean_absolute_difference_in_changes_between_members_as_percent_of_their_mean_size": 4.5}, "LDA against r²SCAN+rVV10": {"on_each_member's_sign": {"agree": 2, "disagree": 0}, "on_each_pair's_order": {"agree": 1, "disagree": 0}, "mean_difference": -1.95, "mean_absolute_difference_as_percent_of_the_mean_size": 6.1, "mean_absolute_difference_in_changes_between_members_as_percent_of_their_mean_size": 24.3}}}, {"quantity": "1000 over the mean static permittivity", "methods_and_checks": ["DFT in VASP at 0 K, in small ordered cells, from structures that the learned potential PET-MAD proposed. Each functional has its own relaxations. A ferroelectric cell's permittivity is that of one frozen domain. So a dopant or strain that makes it more polar can lower it here, and yet raise it at room temperature, by bringing the Curie point nearer. No such permittivity has a check against measurements. Of the checks against measurements that bear on such cells, r²SCAN+rVV10 passed 1 and missed 4, as the members' records say. It missed the check of changes with doping and alloying. A doped cell is one arrangement in one shape of cell, either of which can decide the sign of a change. Undoped rutile TiO₂ is much too soft here. Its permittivity in r²SCAN+rVV10 is about 270 along a and 440 along c, against a measured 90 and 167 at room temperature, and 115 and 251 at 4 K (Samara and Peercy). So it probably turns polar too readily with strain or dopants. In PBEsol even the stress-free crystal distorts, by its vibration at (½, ½, ¼), which the real one doesn't."], "members": [{"member": "(001)", "note": "As the cell repeats, its added Sc atoms form endless sheets of sites under 4.7 Å apart. By formal charges, its ions' shifts give a polarisation in µC/cm² of 7.6 in r²SCAN+rVV10, 7.5 in PBEsol and 6.7 in the LDA.", "r²SCAN+rVV10": 21.4, "PBEsol": 19.3, "LDA": 23.1}, {"member": "(110)", "note": "As the cell repeats, its added Sc atoms form endless sheets of sites under 4.7 Å apart. By formal charges, its ions' shifts give a polarisation in µC/cm² of 5.4 in r²SCAN+rVV10, 5.4 in PBEsol and 3.9 in the LDA. Its own record lists a doubt.", "r²SCAN+rVV10": 8.2, "PBEsol": 9.6, "LDA": 11.7}], "agreement": {"margin": 0.4, "all methods": {"on_each_member's_sign": {"agree": 2, "disagree": 0}, "on_each_pair's_order": {"agree": 1, "disagree": 0}}, "PBEsol against r²SCAN+rVV10": {"on_each_member's_sign": {"agree": 2, "disagree": 0}, "on_each_pair's_order": {"agree": 1, "disagree": 0}, "mean_difference": -0.35, "mean_absolute_difference_as_percent_of_the_mean_size": 11.8, "mean_absolute_difference_in_changes_between_members_as_percent_of_their_mean_size": 26.5}, "LDA against r²SCAN+rVV10": {"on_each_member's_sign": {"agree": 2, "disagree": 0}, "on_each_pair's_order": {"agree": 1, "disagree": 0}, "mean_difference": 2.6, "mean_absolute_difference_as_percent_of_the_mean_size": 17.6, "mean_absolute_difference_in_changes_between_members_as_percent_of_their_mean_size": 13.6}}}, {"quantity": "the permittivity between fields of ±1 MV/cm normal to the film", "methods_and_checks": ["DFT in VASP at 0 K, in small ordered cells, from structures that the learned potential PET-MAD proposed. Each functional has its own relaxations. Of the checks against measurements that bear on such cells, r²SCAN+rVV10 passed none and missed 1, as the members' records say. A doped cell is one arrangement in one shape of cell, either of which can decide the sign of a change."], "members": [{"member": "(001)", "note": "As the cell repeats, its added Sc atoms form endless sheets of sites under 4.7 Å apart.", "r²SCAN+rVV10": 38.0, "PBEsol": 39.9, "LDA": 37.7}, {"member": "(110)", "note": "As the cell repeats, its added Sc atoms form endless sheets of sites under 4.7 Å apart. Its own record lists a doubt.", "r²SCAN+rVV10": 22.8, "PBEsol": 24.1, "LDA": 25.2}], "agreement": {"margin": 1.1, "all methods": {"on_each_member's_sign": {"agree": 2, "disagree": 0}, "on_each_pair's_order": {"agree": 1, "disagree": 0}}, "PBEsol against r²SCAN+rVV10": {"on_each_member's_sign": {"agree": 2, "disagree": 0}, "on_each_pair's_order": {"agree": 1, "disagree": 0}, "mean_difference": 1.6, "mean_absolute_difference_as_percent_of_the_mean_size": 5.3, "mean_absolute_difference_in_changes_between_members_as_percent_of_their_mean_size": 3.9}, "LDA against r²SCAN+rVV10": {"on_each_member's_sign": {"agree": 2, "disagree": 0}, "on_each_pair's_order": {"agree": 1, "disagree": 0}, "mean_difference": 1.05, "mean_absolute_difference_as_percent_of_the_mean_size": 4.4, "mean_absolute_difference_in_changes_between_members_as_percent_of_their_mean_size": 17.8}}}, {"quantity": "the gap, in eV", "methods_and_checks": ["DFT in VASP at 0 K, in small ordered cells, from structures that the learned potential PET-MAD proposed. Each functional has its own relaxations, but for the hybrids and any G₀W₀, which are on the r²SCAN+rVV10 structures. Of the checks against measurements that bear on such cells, HSE06 passed 1 and missed none, as the members' records say. A doped cell is one arrangement in one shape of cell, either of which can decide the sign of a change."], "members": [{"member": "(001)", "note": "As the cell repeats, its added Sc atoms form endless sheets of sites under 4.7 Å apart.", "r²SCAN+rVV10": 2.7, "PBEsol": 2.35, "LDA": 2.28, "HSE06": 3.93, "dielectric-dependent hybrid": 3.9}, {"member": "(110)", "note": "As the cell repeats, its added Sc atoms form endless sheets of sites under 4.7 Å apart. Its own record lists a doubt.", "r²SCAN+rVV10": 2.52, "PBEsol": 2.17, "LDA": 2.12, "HSE06": 3.75, "dielectric-dependent hybrid": 3.66}], "agreement": {"margin": 0.02, "all methods": {"on_each_member's_sign": {"agree": 2, "disagree": 0}, "on_each_pair's_order": {"agree": 1, "disagree": 0}}, "PBEsol against r²SCAN+rVV10": {"on_each_member's_sign": {"agree": 2, "disagree": 0}, "on_each_pair's_order": {"agree": 1, "disagree": 0}, "mean_difference": -0.35, "mean_absolute_difference_as_percent_of_the_mean_size": 13.4, "mean_absolute_difference_in_changes_between_members_as_percent_of_their_mean_size": 0.0}, "LDA against r²SCAN+rVV10": {"on_each_member's_sign": {"agree": 2, "disagree": 0}, "on_each_pair's_order": {"agree": 1, "disagree": 0}, "mean_difference": -0.41, "mean_absolute_difference_as_percent_of_the_mean_size": 15.7, "mean_absolute_difference_in_changes_between_members_as_percent_of_their_mean_size": 11.1}, "HSE06 against r²SCAN+rVV10": {"on_each_member's_sign": {"agree": 2, "disagree": 0}, "on_each_pair's_order": {"agree": 1, "disagree": 0}, "mean_difference": 1.23, "mean_absolute_difference_as_percent_of_the_mean_size": 47.1, "mean_absolute_difference_in_changes_between_members_as_percent_of_their_mean_size": 0.0}, "dielectric-dependent hybrid against r²SCAN+rVV10": {"on_each_member's_sign": {"agree": 2, "disagree": 0}, "on_each_pair's_order": {"agree": 1, "disagree": 0}, "mean_difference": 1.17, "mean_absolute_difference_as_percent_of_the_mean_size": 44.8, "mean_absolute_difference_in_changes_between_members_as_percent_of_their_mean_size": 33.3}}}]}